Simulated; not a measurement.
{"formula": "MnPd7Sb2", "space_group": "I4/mmm", "property": "magnetic ground state among collinear orders", "method": {"name": "r²SCAN", "program": "dft", "known_error": "On metals of V to Ni other than oxides and halides in our tests, it told rightly whether a magnet has a net moment or is an antiferromagnet in 82 of 96, made strong magnets' net moments 14% too large on average, and gave moments to 13 of 22 that have no magnetic order. Its competing phases and elements may have used any of our builds. Put on one zero, their energies agreed within 0.13 meV per atom in nine of ten, but about one magnetic run in fifty ended in another state."}, "notes": ["The moments are spins alone, and a site's is that within a sphere whose radius is about 0.4 of its atom's shortest bond.", "A label such as Pd1 counts that element's sites, in the structure's order.", "The values with spin–orbit coupling rest on a further run, with no atom moved and the spins started along c. All the others leave it out.", "The polarisation is averaged over about 0.1 eV.", "Moments that are too large can reverse the polarisation's sign, as they do in iron.", "In our tests r²SCAN made most magnetic metals' net moments too large, a few by over half. A weak moment can be several times too large, and even a large one may not be real."], "caution": "Some of these results are doubtful; see the notes after them.", "structure": {"cell": {"a": 4.001, "c": 21.828}, "sites": [["Mn", "2a", 0, 0, 0], ["Pd", "2b", 0, 0, 0.5], ["Pd", "4d", 0, 0.5, 0.25], ["Pd", "8g", 0, 0.5, 0.0878], ["Sb", "4e", 0, 0, 0.3331]], "relaxed_in": "r²SCAN", "starting_structure": "a calculated one from the Alexandria database"}, "values": {"magnetic_order": "ferromagnetic", "kind_of_order_is_decided_in_this_method": false, "net_moment_μB_per_formula_unit": 4.55, "magnetisation_T": 0.3, "site_moments_μB": {"Mn": 4.26, "Pd1": 0.1, "Pd3": 0.05}, "spin_polarisation_at_fermi_level_percent": 11, "with_spin_orbit": {"sizes_of_spin_moments_μB": {"Mn": 4.26}, "net_spin_moment_μB_per_formula_unit": 4.62}, "without_it_on_the_same_k_points": {"sizes_of_spin_moments_μB": {"Mn": 4.27}, "net_spin_moment_μB_per_formula_unit": 4.62}, "list_of_orders": [{"order": "parallel spins", "energy_meV_per_magnetic_atom": 0}, {"order": "spins opposed in none of the Mn–Mn pairs at 4.00 Å and half at 11.27 Å", "energy_meV_per_magnetic_atom": 4.3}, {"order": "spins opposed in half of the Mn–Mn pairs at 4.00 Å and half at 11.27 Å", "energy_meV_per_magnetic_atom": 23}, {"order": "spins opposed in none of the Mn–Mn pairs at 4.00 Å and all at 11.27 Å", "energy_meV_per_magnetic_atom": 25}, {"order": "spins opposed in all of the Mn–Mn pairs at 4.00 Å and half at 11.27 Å", "energy_meV_per_magnetic_atom": 47}]}, "ground_state": {"method": "r²SCAN", "program": "dft", "energy_above_hull_meV_per_atom": 52}, "notes_on_the_results": {"notes": ["By their coarse meshes of k-points, the list's energies can be several meV off.", "The magnetic order is undecided, since the lowest states are too close to rank with confidence. One of them has opposed spins and no net moment, and the values are for another.", "This is the lowest state found from five collinear starts. The list's distances and energies, per Mn, are from rougher runs with fewer k-points, on the structure relaxed from parallel spins. With the full k-points, and relaxed only where that promised a gain, the best other state lies 4.0 meV per Mn higher. The best other state turns over less often than the simplest orders do, as with two layers up and two down, or unevenly, as with one spin in four. Against parallel spins, the lowest of the simplest lies at +19.4 meV per Mn with the full k-points."]}}